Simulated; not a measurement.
{"formula": "C16H11FO4", "space_group": "P-1", "property": "refractive index and optical absorption", "method": {"name": "r²SCAN+rVV10 by independent particles, moved to HSE06's gap, without excitons, local fields, phonons or spin–orbit coupling", "program": "dft", "known_error": "In our tests on three crystals of molecules or rare-gas atoms the refractive index was 6 to 9% too high, partly because their relaxed cells are denser than the measured ones."}, "notes": ["Local fields, which are strong in a molecule or a molecular ion, would lower the index most along its bonds, and can halve the birefringence, though they hardly changed a carbonate's.", "The onsets rest on HSE06's gap, which is too narrow in such crystals, and leave out excitons, which lower a real edge and so take back much of that error, or reverse it. In our two tests, that gap lay 0.3 and 0.4 eV above the measured edge of absorption.", "Coordinates of k are in the reciprocal axes of the conventional cell.", "The remaining notes are on the crystal's structure and ground state.", "In a crystal of molecules, the gap in r²SCAN+rVV10 was typically 35 to 45% narrower than by G₀W₀ in our tests."], "values": {"refractive_index_at_long_wavelengths": 1.85, "electronic_permittivity": 3.41, "refractive_index_at_589_nm": 1.95, "refractive_index_at_589_nm_by_polarisation": {"at 41° from b": 1.65, "at 20° from c": 1.95, "at 36° from a": 2.22}, "birefringence_at_long_wavelengths": 0.421, "birefringence_at_589_nm": 0.573, "abbe_number": 7.4, "onset_of_direct_absorption_at_1_per_μm_eV": 2.85, "onset_above_band_gap_eV": 0.0, "onset_of_direct_absorption_at_10_per_μm_eV": 2.98, "direct_absorption_at_589_nm_per_μm": 0, "efficiency_of_an_ideal_solar_cell_0.5_μm_thick_by_direct_absorption_percent": 6.3}, "structure": {"cell": {"a": 5.65, "b": 7.992, "c": 13.597, "alpha": 98.53, "beta": 91.01, "gamma": 90.01}, "sites": [["C", "2i", 0.0228, 0.2989, 0.4012], ["C", "2i", 0.029, 0.5183, 0.7546], ["C", "2i", 0.0457, 0.4112, 0.8345], ["C", "2i", 0.103, 0.7192, 0.1575], ["C", "2i", 0.1751, 0.3864, 0.2551], ["C", "2i", 0.1836, 0.6107, 0.6067], ["C", "2i", 0.2019, 0.2932, 0.333], ["C", "2i", 0.2095, 0.5209, 0.6861], ["C", "2i", 0.2347, 0.4523, 0.91], ["C", "2i", 0.2829, 0.7935, 0.2273], ["C", "2i", 0.2936, 0.7807, 0.3303], ["C", "2i", 0.3029, 0.9665, 0.8949], ["C", "2i", 0.3365, 0.06, 0.6456], ["C", "2i", 0.3524, 0.0409, 0.7443], ["C", "2i", 0.4603, 0.8919, 0.1947], ["C", "2i", 0.4762, 0.8524, 0.391], ["H", "2i", 0.0864, 0.7764, 0.0901], ["H", "2i", 0.1539, 0.7145, 0.3619], ["H", "2i", 0.189, 0.0104, 0.5985], ["H", "2i", 0.1817, 1.0291, 0.9503], ["H", "2i", 0.3164, 0.3873, 0.2023], ["H", "2i", 0.3191, 0.6095, 0.5511], ["H", "2i", 0.3577, 0.2169, 0.3409], ["H", "2i", 0.3685, 0.4476, 0.6929], ["H", "2i", 0.3826, 0.3967, 0.027], ["H", "2i", 0.3479, 0.8389, 0.9079], ["H", "2i", 0.4785, 0.8396, 0.4692], ["O", "2i", 0.1995, 0.9599, 0.7976], ["O", "2i", 0.2377, 0.3633, 0.9844], ["O", "2i", 0.3846, 0.563, 0.9035], ["O", "2i", 0.4844, 0.9327, 0.102], ["F", "2i", 0.0497, 0.2111, 0.4785]], "relaxed_in": "r²SCAN+rVV10", "starting_structure": "a measured one from the Crystallography Open Database"}, "ground_state": {"method": "r²SCAN+rVV10", "program": "dft", "energy_above_hull_meV_per_atom": 268, "magnetic_order": "none"}, "notes_on_the_results": {"notes": ["Every transition is moved up by 0.80 eV, which makes the least direct gap 2.85 eV, as in HSE06. That is also its band gap.", "The transition across r²SCAN+rVV10's least direct gap, at the zone-boundary point k = (0.5, −0.5, 0), is weak: its Kane energy 2|p|²/m is 0.44 eV, as a mean over polarisations. The first transition at that point whose mean Kane energy is 1 eV or more lies 0.59 eV higher.", "Some polarisation reaches 1 per μm at 2.85 eV, and at 3.38 eV all of them do, a spread of 0.53 eV. The first polarisation lies at 36° from a and the last at 52° from b, 71° apart.", "Up to 10 eV, the mean ε₂, smoothed by 0.1 eV, has 5 peaks, of which the lowest in energy and the most prominent are 2.9 at 3.6 eV, 1.7 at 4.4 eV, 4.5 at 6.1 eV and 1.3 at 7.8 eV.", "Sunlight (AM1.5G) offers 2.7 mA/cm² above the band gap of 2.85 eV, of which a film 500 nm thick on a mirror, with no reflection at its front, absorbs 2.7. With only the radiative loss of a perfect absorber with that gap, a film's efficiency would be 6.3%.", "The remaining notes are on the crystal's structure and ground state.", "Its volume ends 7% smaller than in the measured structure from which it began. The calculation leaves out thermal and zero-point expansion."]}, "run_times": {"this_property": ["HSE06 single point with band energies (64 atoms, 18 k-points, bands at 6 k-points): 54 s on 32 vCPUs (Intel Xeon).", "r²SCAN+rVV10 single point with independent-particle optics (64 atoms, 30 k-points, 256 bands, k·p interpolation between the k-points): 73 s on 16 vCPUs (Intel Xeon).", "r²SCAN+rVV10 single point with independent-particle optics (64 atoms, 30 k-points, 1 k-point for the optics, 82 empty bands): 45 s on 16 vCPUs (Intel Xeon).", "Together these used 60 vCPU-minutes."]}}